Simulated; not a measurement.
{"formula": "Ti2AlC", "space_group": "P6_3/mmc", "property": "dilute substitutional solute", "of": {"solute": "Ru"}, "method": {"name": "r²SCAN supercell, relaxed in a fixed cell and corrected for its strain", "program": "dft", "known_error": "In pure non-magnetic metals, plain r²SCAN missed 22 measured heats of solution by 0.13 eV on average and up to 0.5, 32 changes of volume by 0.6 Å³ and up to 3.8, with transition metals' the worst, and 18 bindings with a vacancy by 0.07 eV and up to 0.2, and all three heats at saturation were 0.3 to 0.7 eV too high; no compound was checked."}, "notes": ["One atom of Ru took the place of one of Al or Ti or C in a supercell of 96 atoms that repeats every 10.6 Å, and the atoms were relaxed in the fixed cell. Each of three unlike sites was calculated."], "structure": {"cell": {"a": 3.055, "c": 13.717}, "sites": [["Ti", "4f", "1/3", "2/3", 0.5834], ["Al", "2c", "1/3", "2/3", 0.25], ["C", "2a", 0, 0, 0]], "relaxed_in": "r²SCAN", "starting_structure": "a calculated one from the Materials Project"}, "values": {"replaces": "Al", "heat_of_solution_from_its_element_eV": 0.39, "chemical_potential_of_the_replaced_atom_for_that_heat_from_its_element_eV": -0.83, "heat_of_solution_at_saturation_eV": 1.86, "change_of_volume_Å3_per_solute_atom": -5.6, "solute_moment_μB": 0.2, "strongest_binding_with_a_neighbouring_vacancy_that_is_not_rare_at_that_chemical_potential_eV": 0.25, "that_vacancy_is_of": "C"}, "ground_state": {"method": "r²SCAN", "program": "dft", "energy_above_hull_meV_per_atom": 0, "magnetic_order": "none"}, "notes_on_the_results": {"notes": ["Its heat of solution on Al is 0.39 eV, counted from hcp Ru (space group P6_3/mmc). That is for the growth of the host that favours the solute most, with a chemical potential, counted from the element at 0 K, of −0.83 eV for Al, in equilibrium with solid Ti₃C₂ from Alexandria and solid Ti₃AlC from the Materials Project. The heat would be 0.55 eV on Ti and 3.63 eV on C, in the growth that favours each. So those differences needn't be site preferences. The Ru prefers the site of Al to that of Ti by 0.66 eV where the host is grown poorest in Al, the site of Ti to that of Al by 0.29 eV where it is poorest in Ti, and the site of Al to that of Ti by 0.56 eV where it is poorest in C. At saturation the heat on Al is 1.86 eV, with chemical potentials, counted from the elements at 0 K, of −1.25 eV for Ru and −0.61 eV for Al, in equilibrium with solid Ti₃AlC₂ from the Materials Project and solid TiRu from the Materials Project. The higher the heat at saturation, the less dissolves.", "With the Ru on Al, relaxing moves the nearest atoms: 6 Ti by 0.04 Å inwards; 6 Al by 0.09 Å inwards. The Ru stays on the site, and as nearest neighbours has 6 Ti at 2.85 Å and 6 Al at 2.97 Å. By the cell's stress and the host's bulk modulus, each atom of Ru would shrink the crystal by 5.6 Å³, or 40% of a mean atom's volume. The Ru has a moment of 0.19 μB. A real solute's may fluctuate or be screened, which this calculation can't show, and its size and heat depend on it. The cell has a net moment of 0.93 μB, against the solute's.", "On Ti the Ru would change the volume by −6.8 Å³, has next to no moment, and has 3 C at 2.13 Å. On C it would change the volume by +10.0 Å³, ends 0.82 Å off the site, has next to no moment, and has 5 Ti at 2.22 to 2.56 Å and 2 C at 2.31 Å.", "Its binding energy with a vacancy of C at 3.86 Å is 0.25 eV, so they attract. There the Ru, which is on Al, moves 0.33 Å towards the empty site. With other neighbours it is 0.33 eV for Ti at 2.89 Å and 0.14 eV for Al at 3.06 Å. Each is counted from the solute and the vacancy in cells of their own, with every cell corrected for its strain. A lone vacancy takes 1.30 eV on C, 2.21 eV on Al and 5.34 eV on Ti, in the growth for which the heat of solution is given. The vacancies' order may differ at other chemical potentials. No other form of a vacancy was sought, such as one in which another element's atom has moved in or two neighbours have bonded, and that can be much cheaper. A kind that takes over 0.3 eV more than the cheapest is rare, and its binding doesn't count. The binding of 0.25 eV is counted from cells with net moments of 0.0 μB for the pair, 0.0 for the lone vacancy and 0.9 for the lone Ru, which the real crystal may lack. Some of the cells behind the other figures, with a vacancy of Al, have moments that the real crystal may lack, with a net one of up to 1.0 μB.", "No site between the atoms was calculated. Each cell without a vacancy was relaxed again after the Ru had been pushed 0.3 Å off its place, so that no symmetry could hold it. That lowered the cell's energy by 0.76 eV for the lone Ru on C, and the results above are for that form. The cells with a vacancy kept their starting symmetry. A lower form may still have been missed. Zero-point motion and the entropy of vibrations are left out."]}, "run_times": {"this_property": ["Choice of a supercell: 2 s on 16 vCPUs (Intel Xeon).", "r²SCAN single point, 4 runs: from 13 s (8 atoms, 2,160 k-points) to 5.7 min (95 atoms, 18 k-points, spin-polarised) on 4 vCPUs, summing to 6.4 min.", "r²SCAN single point, 21 runs: from 57 s (96 atoms, 18 k-points, spin-polarised) to 23 min (96 atoms, 180 k-points) on 16 vCPUs, summing to 1.8 h.", "r²SCAN single point (95 atoms, 180 k-points, spin-polarised): 9.5 min on 32 vCPUs (AMD EPYC).", "r²SCAN relaxation in a fixed cell, 24 runs (18 k-points): from 36 s (96 atoms, 4 steps) to 13 min (96 atoms, spin-polarised, 6 steps) on 16 vCPUs, summing to 71 min.", "Together these used 53 vCPU-hours.", "Its runs, timed or not, include those on the perfect crystal, but not any shared ones behind its elements' energies and its competing phases."]}}